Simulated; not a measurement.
{"formula": "LiMgAs", "space_group": "F-43m", "property": "elastic stiffness", "method": {"name": "r²SCAN, from the stresses under strains of about 1% with the atoms relaxed, at 0 K", "program": "dft", "known_error": "In our tests of r²SCAN on semiconductors and insulators without moments, the bulk modulus was typically 6% from the measured one (167 crystals), and the shear modulus 4%, mostly too high (57)."}, "notes": ["The constants are the independent ones, in Voigt's notation.", "The first three moduli are a polycrystal's, as Hill's means of Reuss's and Voigt's bounds, and they give the sound speeds and the Debye temperature. The hydrostatic bulk modulus is a single crystal's, in the limit of zero pressure. The minimum conductivity is Cahill's estimate of what vibrations alone would carry in the same solid fully disordered, at high temperature, and isn't the crystal's.", "An elastically stable crystal can still have unstable vibrations.", "The remaining notes are on the crystal's structure and ground state.", "The gap in r²SCAN is typically 20 to 30% too narrow, by our tests."], "values": {"bulk_modulus_GPa": 50.6, "shear_modulus_GPa": 40.9, "young_modulus_GPa": 96.7, "poisson_ratio": 0.18, "elastically_stable": true, "elastic_constants_GPa": {"C11": 103, "C12": 24.3, "C44": 41.9}, "density_g_per_cm3": 3.01, "hydrostatic_bulk_modulus_GPa": 50.6, "bulk_modulus_bounds_GPa": [50.6, 50.6], "shear_modulus_bounds_GPa": [40.9, 40.9], "universal_anisotropy_index": 0.0, "bulk_over_shear_modulus": 1.24, "young_moduli_along_x_y_z_GPa": [94.0, 94.0, 94.0], "linear_compressibilities_along_x_y_z_per_TPa": [6.58, 6.58, 6.58], "longitudinal_sound_speed_km_per_s": 5.91, "transverse_sound_speed_km_per_s": 3.69, "mean_sound_speed_km_per_s": 4.06, "debye_temperature_K": 449, "minimum_lattice_thermal_conductivity_W_per_m_K": 1.0}, "structure": {"cell": {"a": 6.164}, "sites": [["Li", "4a", 0, 0, 0], ["Mg", "4b", 0.5, 0.5, 0.5], ["As", "4c", 0.25, 0.25, 0.25]], "relaxed_in": "r²SCAN", "starting_structure": "a calculated one from the Materials Project"}, "ground_state": {"method": "r²SCAN", "program": "dft", "energy_above_hull_meV_per_atom": 0, "magnetic_order": "none"}, "run_times": {"this_property": ["r²SCAN relaxation in a fixed cell for the elastic constants, 2 runs (3 atoms, 7×7×7 k-mesh, 3 steps): 5 to 10 s each on 4 vCPUs."]}}